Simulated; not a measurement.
{"formula": "Cs4PbSn3Cl12", "space_group": "Im-3m", "property": "orbital make-up of the electronic states", "method": {"name": "r²SCAN+rVV10, with Löwdin's projections of the states", "program": "our DFT code", "known_error": "In our tests on 61 crystals, our DFT code and VASP agreed within 0.05 eV on a centre and 1 point on a share nine times in ten, but another choice of orbitals often changes a share by 10 to 60% of itself, and typically moves a centre by 0.1 eV, or by 0.3 for an early metal's d and 0.7 for a metal's p."}, "notes": ["Our DFT code projects the states on free atoms' orbitals, made orthogonal by Löwdin's method, and our own script averages over energy, so counts and shares are approximate.", "A shell's centre is the mean energy of the middle 80% of its filled states, over all its element's atoms, and its marks are the means around their 10% and 90% points. Its count includes its share of the bonds, so a formally empty shell has one too.", "Energies are from the valence-band top, and states are counted down to −17 eV. A shell may have gaps between its marks, so its centre is a mean and needn't be a level. Weight in a distant band can pull a mark far out, and the centre too.", "The shares of the highest filled and the lowest empty state are means over any states that are degenerate with them. Those within 0.3 eV can differ, since a flatter band nearby can outweigh that state.", "The rest of the states lies in shells that aren't named, such as most elements' outer s, or in no orbital, as between the atoms. Most metals' empty p shells aren't projected on, so their neighbours' counts and shares take in part of that weight.", "The empty d shell of Cs isn't projected on, so the other atoms' shares take in part of that weight.", "These states are calculated without spin–orbit coupling, which would split Cs 5p, Pb 6p and Sn 5p, and could mix or swap the make-up of the band edges.", "The remaining notes are on the crystal's structure and ground state.", "Without spin–orbit coupling, the gap in r²SCAN+rVV10 of a compound of Pb, Bi or Po can be far wider than the real one, as it is in PbTe and Bi₂Te₃.", "With spin–orbit coupling a gap in r²SCAN+rVV10 is usually too narrow, so it needn't be nearer the real one than the gap without."], "caution": "Some of these results are doubtful; see the notes after them.", "structure": {"cell": {"a": 11.097}, "sites": [["Cs", "8c", 0.25, 0.25, 0.25], ["Pb", "2a", 0, 0, 0], ["Sn", "6b", 0, 0.5, 0.5], ["Cl", "12d", 0.25, 0, 0.5], ["Cl", "12e", 0.2529, 0, 0]], "relaxed_in": "r²SCAN+rVV10", "starting_structure": "a calculated one from the Alexandria database"}, "values": {"filled_shells": {"Cs 5p": {"electrons_per_atom": 6.0, "centre_eV": -9.37, "lower_mark_eV": -9.4, "upper_mark_eV": -9.3}, "Pb 6s": {"electrons_per_atom": 1.9, "centre_eV": -8.05, "lower_mark_eV": -10.7, "upper_mark_eV": -2.7}, "Pb 6p": {"electrons_per_atom": 1.4, "centre_eV": null, "lower_mark_eV": null, "upper_mark_eV": -2.6}, "Sn 5s": {"electrons_per_atom": 1.9, "centre_eV": -6.03, "lower_mark_eV": -10.0, "upper_mark_eV": -1.5}, "Sn 5p": {"electrons_per_atom": 1.4, "centre_eV": null, "lower_mark_eV": null, "upper_mark_eV": -3.1}, "Cl 3p": {"electrons_per_atom": 5.6, "centre_eV": -4.22, "lower_mark_eV": -6.0, "upper_mark_eV": -3.4}}, "shares_within_0.3_eV_of_the_valence_band_top_percent": {"Cl 3p": 49, "Sn 5s": 36, "Sn 5p": 6, "Pb 6s": 4, "Pb 6p": 2, "the rest": 2}, "shares_within_0.3_eV_of_the_conduction_band_bottom_percent": {"Sn 5p": 64, "Pb 6p": 19, "Cl 3p": 3, "the rest": 14}, "shares_of_the_highest_filled_state_percent": {"Cl 3p": 56, "Sn 5s": 39, "Pb 6s": 5}, "shares_of_the_lowest_empty_state_percent": {"Sn 5p": 65, "Pb 6p": 20, "the rest": 14}}, "ground_state": {"method": "r²SCAN+rVV10", "program": "our DFT code", "energy_above_hull_meV_per_atom": 28, "magnetic_order": "none"}, "notes_on_the_results": {"notes": ["Part of Pb 6p lies far down, among the s bands, which pull its lower mark down to −16.6 eV, and can pull its centre too, which comes out at −7.17 eV, so neither is given as a value.", "Part of Sn 5p lies far down, among the s bands, which pull its lower mark down to −16.5 eV, and can pull its centre too, which comes out at −7.16 eV, so neither is given as a value.", "The highest energy at which Cs 5p holds most of the states is −9.31 eV, and the next band begins 0.65 eV above that.", "At the valence-band top the band is so light that few k-points lie near it, so the shares within 0.3 eV of it may be off by 10 points."]}, "run_times": {"this_property": ["Our DFT code, r²SCAN+rVV10 single point with density of states (20 atoms, 4×4×4 k-mesh, 7×7×7 k-mesh for the density of states): 34 s on 16 vCPUs (Intel Xeon)."]}}